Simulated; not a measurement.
{"formula": "C6H4Br2O2S", "space_group": "Cc", "property": "effective masses", "method": {"name": "r²SCAN+rVV10 without spin–orbit coupling or phonons, as the bare bands' conductivity masses, averaged over each edge's carriers at 300 K", "program": "The DFT code and BoltzTraP2 26.3.1"}, "notes": ["A carrier's mass is the harmonic mean over directions.", "The distance to the next band is the least at one k-point, among the states within 0.1 eV of the edge.", "A density-of-states mass gives the effective density of states at 300 K, and can lie under the conductivity mass where a band isn't parabolic.", "Values are capped at 50 mₑ. A heavier mass is only rough, and the interpolation's noise can make it far too light.", "Coordinates of k are in the reciprocal axes of the conventional cell.", "The remaining notes are on the crystal's structure and ground state.", "In a crystal of molecules, the gap in r²SCAN+rVV10 was typically 35 to 45% narrower than by G₀W₀ in our tests."], "caution": "Some of these results are doubtful; see the notes after them.", "values": {"electron_mass_mₑ": 1.6, "electron_masses_by_direction_mₑ": {"at 5° from c": 0.91, "along b": 1.9, "at 5° from the normal to the bc plane": 4.3}, "electron_density_of_states_mass_mₑ": 1.7, "effective_density_of_conduction_states_at_300_K_per_cm3": 5.4e+19, "conduction_bottom_at": "zone-boundary point k = (1, 0, 0)", "distance_to_the_next_conduction_band_eV": 0.13, "hole_mass_mₑ": 9.3, "hole_masses_by_direction_mₑ": {"along b": 4.3, "along c": 11, "normal to the bc plane": "over 50"}, "hole_density_of_states_mass_mₑ": 7.1, "effective_density_of_valence_states_at_300_K_per_cm3": 4.7e+20, "valence_top_at": "zone-boundary point k = (0.5, 0.5, 0)", "distance_to_the_next_valence_band_eV": 0.0}, "structure": {"cell": {"a": 24.997, "b": 4.95, "c": 15.543, "beta": 123.88}, "sites": [["C", "4a", 0, -0.006, 0], ["C", "4a", 0.0039, 0.2943, 0.3747], ["C", "4a", 0.0537, 0.0414, 0.9994], ["C", "4a", 0.0563, 0.1273, 0.4273], ["C", "4a", 0.1326, 0.3344, 0.7312], ["C", "4a", 0.1455, 0.2639, 0.0324], ["C", "4a", 0.1499, 0.3998, 0.2873], ["C", "4a", 0.1624, -0.0012, 0.5043], ["C", "4a", 0.2406, 0.2267, 0.8362], ["C", "4a", 0.2454, 0.3975, 0.9143], ["C", "4a", 0.2949, 0.0751, 0.8727], ["C", "4a", 0.3031, 0.3681, 0.0076], ["H", "4a", 0.0958, 0.3624, 0.6492], ["H", "4a", 0.1083, 0.3103, 0.2814], ["H", "4a", 0.1157, 0.19, 0.7646], ["H", "4a", 0.1246, 0.405, 0.9673], ["H", "4a", 0.1692, 0.2609, 0.2564], ["H", "4a", 0.1826, 0.1423, 0.5686], ["H", "4a", 0.188, 0.3538, 0.1001], ["H", "4a", 0.1965, 0.0323, 0.9827], ["O", "4a", 0.1002, 0.2211, 0.0611], ["O", "4a", 0.1054, 0.1159, 0.4145], ["O", "4a", 0.1881, 0.2217, 0.7375], ["O", "4a", 0.1974, 0.4371, 0.397], ["S", "4a", 0.3522, 0.1359, 0.0018], ["S", "4a", 0.4511, 0.2501, 0.9116], ["Br", "4a", 0.3094, 0.1633, 0.2944], ["Br", "4a", 0.3287, 0.4484, 0.6299], ["Br", "4a", 0.4824, 0.3454, 0.5902], ["Br", "4a", 0.4875, 0.0491, 0.2741]], "relaxed_in": "r²SCAN+rVV10", "starting_structure": "a measured one from the Crystallography Open Database"}, "ground_state": {"method": "r²SCAN+rVV10", "program": "dft", "energy_above_hull_meV_per_atom": 357, "magnetic_order": "none"}, "notes_on_the_results": {"notes": ["Holes, whose edge lies at the zone-boundary point k = (0.5, 0.5, 0): 4.30 mₑ along b, 11.2 along c and 390 normal to the bc plane, with a harmonic mean of 9.25. Their density-of-states mass, with all bands and valleys, is 7.10 mₑ. At the edge's own wavevector, the next band lies 0.05 eV lower. Among the states within 0.1 eV of the edge, that vertical distance falls to zero."], "on_the_method": {"known_error": "We have no test on crystals of molecules or on bands as narrow as its holes', whose masses depend strongly on the functional, and whose real carriers often hop as small polarons."}}, "run_times": {"this_property": ["r²SCAN+rVV10 single point with band energies, 7 runs (60 atoms, 24 k-points): from 20 s (bands at 1 k-point) to 4.5 min (bands at 320 k-points) on 16 vCPUs, summing to 15 min.", "BoltzTraP2, band interpolation and Boltzmann transport (60 atoms, 12 bands, 479 irreducible k-points): 18 s on 4 vCPUs (AMD EPYC).", "Together these used 4.0 vCPU-hours."]}}